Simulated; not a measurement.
{"formula": "Ba2Cu3GaSn4", "space_group": "P-4m2", "property": "optical response and colour of a metal", "method": {"name": "r²SCAN", "program": "dft", "known_error": "In our tests on 21 metals, its reflectance near 633 nm missed the measured one by 4 percentage points in the median, but by 19 to 28 in copper, TiN and AuAl₂, and in an earlier test by 38 in VN."}, "notes": ["The spectrum is that of independent particles, without local fields or spin–orbit coupling. The free electrons' damping isn't calculated, but taken as 0.1 eV. The transitions between bands are smeared by 0.1 eV, and their lifetimes, which would smooth peaks and dips, are left out.", "A reflectance is a flat surface's at normal incidence, and the colour is that of its mirror reflection in daylight. They and ε are means over polarisations. The film is free-standing and has that mean ε, and the sunlight is AM1.5G. The sphere is far smaller than the wavelength, and a value for a range is a mean over photon energy. The dip is the lowest clear local minimum from 390 to 750 nm, and its place is only rough.", "r²SCAN puts the filled d bands of Cu too high, so any transitions from them begin too low, in a true metal by some tenths of an eV.", "The lowest plasmon is taken as the first energy at which ε₁ rises through zero with an ε₂ under 2, or under 5 if that zero is sharp. The strongest peak of energy loss can lie far higher. Over 8 eV ε₁ often grazes zero, so the plasmon can be many eV wide, and another zero could have counted. Its energy hasn't been tested against measurement."], "structure": {"cell": {"a": 4.645, "c": 11.161}, "sites": [["Ba", "2g", 0, 0.5, 0.2458], ["Cu", "1a", 0, 0, 0], ["Cu", "2g", 0, 0.5, 0.6274], ["Ga", "1b", 0.5, 0.5, 0], ["Sn", "1c", 0.5, 0.5, 0.5], ["Sn", "1d", 0, 0, 0.5], ["Sn", "2g", 0, 0.5, 0.8668]], "relaxed_in": "r²SCAN", "starting_structure": "a calculated one from the Alexandria database"}, "values": {"unscreened_plasma_energy_of_free_electrons_eV": 4.37, "least_unscreened_plasma_energy_over_polarisations_eV": 2.56, "polarisation_of_plasmon_and_onset": "across c", "lowest_plasmon_eV": 11.77, "interband_onset_eV": null, "reflectance_percent": {"450 nm": 48, "550 nm": 50, "633 nm": 50, "650 nm": 50}, "permittivity_at_633_nm": {"ε1": 0.86, "ε2": 15}, "dip_in_reflectance": {"wavelength_nm": 440, "reflectance_percent": 48}, "interband_ε2": {"0.5 eV": 71, "0.75 eV": 31, "1 eV": 18, "1.25 eV": 13, "1.5 eV": 14, "2 eV": 15, "3 eV": 14, "5 eV": 6.7}, "colour_CIELAB": {"L*": 76, "a*": -1, "b*": 1, "C*": 1}, "sunlight_absorbed_by_an_opaque_piece_percent": 42, "daylight_through_a_10_nm_film_percent": 29, "width_of_hyperbolic_range_eV": 0.0, "absorption_of_a_small_sphere_in_water_um2_per_um3": {"400 to 700 nm": 16, "700 to 1350 nm": 7.7}, "mean_interband_ε2_from_800_to_2500_nm": 24}, "ground_state": {"method": "r²SCAN", "program": "dft", "energy_above_hull_meV_per_atom": 65, "magnetic_order": "none"}, "notes_on_the_results": {"notes": ["The free electrons' plasma energy is 4.37 eV (5.0 across c and 2.6 along c). The plasmon is given for light polarised across c, where the crystal conducts best. With the transitions between bands, the lowest plasmon lies at 11.77 eV, where that polarisation's ε₁ rises through zero and ε₂, with the free electrons' part, is 0.51.", "For light polarised across c, the ε₂ of the transitions between bands is already over 1 at 0.3 eV, the lowest energy that is looked at, so no onset is given. A clear window, in which it stays under 1 just above the plasmon, is looked for only where the plasmon lies under 5 eV.", "At 633 nm, by axis, ε is −2.8 + 16i across c and 8.1 + 13i along c. Depending on the polarisation, it reflects 54% across c and 41% along c, a contrast of 12 points by the unrounded values.", "The absorption of a small sphere of it in water has no strong, clear peak between 0.5 and 5 eV, but rises to 80 μm² per μm³ by 5 eV. The sphere's plasmon needs ε₁ near −3.5 and a small ε₂.", "From 1.36 eV to 3.39 eV, ε₁ is negative for one polarisation and positive for another, and that is the widest of several such stretches. But to count as hyperbolic it has to be larger in size than ε₂ in both, and no such range is 0.05 eV wide. Within that stretch it comes nearest at 1.76 eV, where ε is −4.9 + 18i across c and 7.3 + 11i along c."]}, "run_times": {"this_property": ["r²SCAN single point with independent-particle optics (10 atoms, 256 k-points, 128-point k-mesh for the optics, 152 bands, k·p interpolation between the k-points): 2.5 min on 4 vCPUs (AMD EPYC)."]}}